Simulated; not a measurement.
{"formula": "PbCu2GeS4", "space_group": "I-42m", "property": "Bader charges", "method": {"name": "r²SCAN, with Bader's analysis of the density", "program": "our DFT code", "known_error": "In our tests on over 100 crystals, our DFT code's and VASP's mean charges of an element differed by 0.01 e in the median, and by about 0.3 e at most, in perchlorates, where our DFT code's match a calculation with all the electrons."}, "notes": ["A Bader charge is not an oxidation state: in a salt it's usually smaller, and in an alloy it also counts how the atoms share the space.", "Our own script averages the atoms' charges, and gives any maximum of the density on a bond between two like atoms of a non-metal or metalloid to those atoms.", "The values leave out spin–orbit coupling.", "The remaining notes are on the crystal's structure and ground state.", "r²SCAN puts Cu's and Ag's filled d levels too high, so such a compound's gap is typically 0.6 to 1.1 eV too narrow, and can close.", "With spin–orbit coupling a gap in r²SCAN is usually too narrow, so it needn't be nearer the real one than the gap without."], "structure": {"cell": {"a": 6.025, "c": 9.245}, "sites": [["Pb", "2a", 0, 0, 0], ["Cu", "4d", 0, 0.5, 0.25], ["Ge", "2b", 0, 0, 0.5], ["S", "8i", 0.2054, 0.2054, 0.3503]], "relaxed_in": "r²SCAN", "starting_structure": "a calculated one from the Alexandria database"}, "values": {"mean_charges_e": {"Pb": 1.12, "Cu": 0.53, "Ge": 1.38, "S": -0.89}, "mean_basin_volumes_Å3": {"Pb": 25.4, "Cu": 14.8, "Ge": 13.1, "S": 24.9}}, "ground_state": {"method": "r²SCAN", "program": "our DFT code", "energy_above_hull_meV_per_atom": 66, "magnetic_order": "none"}, "run_times": {"this_property": ["Our DFT code, r²SCAN single point with Bader charges (8 atoms, 6×6×6 k-mesh): 11 s on 4 vCPUs (AMD EPYC)."]}}